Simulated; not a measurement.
{"formula": "BaSc2Te4", "space_group": "Pnma", "property": "point defect", "of": {"defect": "K on Ba's site"}, "method": {"name": "DD-RSH-CAM supercell at one k-point, with the atoms held where r²SCAN+rVV10 left them after a search in PBEsol, and corrected for its size", "program": "VASP 6.6.1, with our DFT code for the band gap and the permittivities, and pydefect 0.10.1 for the correction", "known_error": "Four deep acceptors' levels were 0.4 to 1.2 eV deeper than measured."}, "notes": ["Charges from +1 to −1 were calculated, in a supercell of 84 atoms whose images lie 12.9 Å apart. There, at one mean-value k-point, away from Γ, VASP relaxed eight defect structures with PBEsol, and then, with r²SCAN+rVV10, the best at each charge that the defect held. A relaxation stops, often at its first step in the second functional, once it is predicted to gain under 4 meV more in the first or 8 meV in the second, and that gain is counted. One that runs out of steps may have up to 50 meV left. The size correction (after Kumagai and Oba) uses a static permittivity of 16 to 20 by axis.", "Only the nearest neighbours are listed, so longer bonds may be left out.", "A shallow level's depth isn't the hybrid's own, since the model takes its mass and permittivity from the study in r²SCAN.", "The remaining notes are on the crystal's structure and ground state.", "Without spin–orbit coupling, a narrow gap in r²SCAN+rVV10 of a compound of Sb, Te, Hg or Tl can be too wide as well as too narrow.", "With spin–orbit coupling a gap in r²SCAN+rVV10 is usually too narrow, so it needn't be nearer the real one than the gap without."], "caution": "Some of these results are doubtful; see the notes after them.", "values": {"host_band_gap_eV": 1.16, "stable_charges": [0, -1], "transition_levels": [{"charges": "0/-1", "above_valence_band_eV": 0.02, "below_conduction_band_eV": 1.14, "kind": "shallow acceptor"}]}, "structure": {"cell": {"a": 13.349, "b": 4.284, "c": 15.595}, "sites": [["Ba", "4c", 0.2374, 0.25, 0.1718], ["Sc", "4c", 0.0561, 0.25, 0.3904], ["Sc", "4c", 0.0804, 0.25, 0.9035], ["Te", "4c", 0.0882, 0.25, 0.5738], ["Te", "4c", 0.297, 0.25, 0.8502], ["Te", "4c", 0.3781, 0.25, 0.5264], ["Te", "4c", 0.4716, 0.25, 0.2845]], "relaxed_in": "r²SCAN+rVV10", "starting_structure": "a calculated one from the Materials Project"}, "ground_state": {"method": "r²SCAN+rVV10", "program": "our DFT code", "energy_above_hull_meV_per_atom": 0, "magnetic_order": "none"}, "notes_on_the_results": {"notes": ["VASP then ran DD-RSH-CAM on two of the defect's structures and on the perfect cell, with the atoms held. Those are the states that were stable in r²SCAN or might become so, and the hybrid hasn't tested any other charge. The valence-band top is the perfect cell's highest level, moved by r²SCAN's step from its k-point to the true top, and the gap of 1.2 eV is DD-RSH-CAM's by our DFT code. These values leave out spin–orbit coupling, which narrows the ground state's gap by 0.22 eV. DD-RSH-CAM's share of exact exchange falls from 100% at short range to 11% at long range, which is the inverse of the crystal's electronic permittivity, and is half way between at 0.4 Å.", "As the Fermi level rises through the gap, the defect's charge goes from 0 to −1. (0/−1) is shallow: no deeper state of its hole was found, and a hydrogen-like model with a calculated band mass of 0.45 free-electron masses binds it by roughly 0.019 eV. No positive state was found to be stable in the gap.", "Counting from the valence-band top, the study from r²SCAN+rVV10's energies, in HSE06's gap of 1.0 eV, has (0/−1) shallow, about 0.019 eV from the valence-band top by a hydrogen-like model.", "At a charge of −1, it has 8 Te at 3.50 to 3.60 Å, 1 Sc at 4.10 Å and 2 Ba at 4.22 Å, where Ba had 8 Te at 3.48 to 3.61 Å, 1 Sc at 4.18 Å and 2 Ba at 4.28 Å.", "In DD-RSH-CAM some of the charge is in a band at a charge of 0, so that state is left out.", "These further numbers aren't settled. A state at a charge of 0 isn't counted, since some of the charge is in a band. If it is counted, then by DD-RSH-CAM's own states, at 0 and −1, (0/−1) lies 0.00 eV above the valence-band top. The energy of so spread a hole depends on the cell. At its one k-point, the perfect crystal's highest filled level lies 0.23 eV below the valence-band top, and the hole gains up to 0.14 eV by exchange with itself.", "The remaining notes are on the crystal's structure and ground state.", "The ground state's band edges weren't searched for again with spin–orbit coupling, so its gap with that may be too wide."]}, "run_times": {"this_property": ["Our DFT code, r²SCAN DFPT permittivity and Born charges with their ground state (28 atoms, 60 k-points, further k-points of its own for the field's response): 4.8 min on 16 vCPUs (AMD EPYC).", "Our DFT code, RPA@r²SCAN dielectric matrix at one q-point with its ground state (28 atoms, 2 k-points, 3,720 empty bands, 100 eV screening cutoff): 6.7 min on 16 vCPUs (AMD EPYC).", "Our DFT code, DD-RSH-CAM single point (28 atoms, 10 k-points): 5.1 min on 32 vCPUs (AMD EPYC).", "Our DFT code, DD-RSH-CAM's screened stand-in single point with band energies (28 atoms, 10 k-points, bands at 1 k-point): 4.8 min on 32 vCPUs (AMD EPYC).", "Our DFT code, r²SCAN single point, 2 runs (28 atoms): 23 s (12 k-points) and 91 s (60 k-points) on 4 vCPUs (Intel Xeon).", "Our DFT code, r²SCAN single point with band energies (28 atoms, 24 k-points, bands at 63 k-points): 4 s on one H100 GPU.", "Our DFT code, r²SCAN single point with band energies (28 atoms, 24 k-points, bands at 4 k-points): 67 s on 4 vCPUs (Intel Xeon Platinum 8375C).", "Our DFT code, HSE06 single point with band energies (28 atoms, 10 k-points, bands at 1 k-point): 4.8 min on 32 vCPUs (AMD EPYC).", "Our DFT code, r²SCAN single point with band energies (28 atoms, 24 k-points, bands at 4 k-points): 16 s on 16 vCPUs (AMD EPYC).", "Our DFT code, r²SCAN DFPT Γ-point phonons, permittivity and Born charges with their ground state (28 atoms, 60 k-points, further k-points of its own for the field's response): 9.6 min on 16 vCPUs (AMD EPYC).", "pydefect, finite-size charge corrections, 8 runs: 2 to 3 s each on 4 vCPUs, summing to 22 s.", "Its runs, timed or not, include those on the perfect crystal, and the semilocal search for the defect's structures."]}}